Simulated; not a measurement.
{"formula": "Ga8BiAs7", "space_group": "F-43m", "property": "electronic permittivity and Born charges", "method": {"name": "HSE06 perturbation theory, with the ions held, on the structure from r²SCAN", "program": "dft", "known_error": "In our tests of HSE06 on 19 crystals without moments, the electronic permittivity was typically 2% from the measured one, and at worst 35% too low."}, "notes": ["The structure's stability wasn't tested in HSE06.", "The remaining notes are on the crystal's structure and ground state.", "Without spin–orbit coupling, the gap in r²SCAN of a compound of Pb, Bi or Po can be far wider than the real one, as it is in PbTe and Bi₂Te₃.", "With spin–orbit coupling a gap in r²SCAN is usually too narrow, so it needn't be nearer the real one than the gap without."], "caution": "Some of these results are doubtful; see the notes after them.", "values": {"electronic_permittivity": null, "refractive_index": null, "principal_refractive_indices": null, "birefringence": null, "reflectance_below_the_gap": null, "electronic_polarisability_Å3_per_formula_unit": null, "electronic_permittivity_tensor": null, "born_charges_e": null}, "structure": {"cell": {"a": 11.507}, "sites": [["Ga", "16e", 0.1312, 0.1312, 0.1312], ["Ga", "16e", 0.6246, 0.6246, 0.6246], ["Bi", "4a", 0, 0, 0], ["As", "4b", 0.5, 0.5, 0.5], ["As", "24g", 0.0001, 0.25, 0.25]], "relaxed_in": "r²SCAN", "starting_structure": "an ordered model of a disordered alloy, made by putting other elements into a structure from the Materials Project or the Crystallography Open Database and relaxing it with the learned potential PET-OMat"}, "ground_state": {"method": "r²SCAN", "program": "dft", "energy_above_hull_meV_per_atom": 37, "magnetic_order": "none"}, "notes_on_the_results": {"notes": ["The numbers that follow are only as calculated, and are too unsure to count as results. The response to a field didn't converge with the k-points of our usual mesh, and no finer one was run. The DFT code puts the error of ε∞ at 5.2.", "Electronic permittivity ε∞, with the ions held: 12.24. Well below the gap and above the vibrations, the mean gives a refractive index of 3.499.", "Born charges in e, as means over directions: Ga1 +2.02, Ga2 +2.30, Bi −1.42, As1 −2.25, As2 −2.27.", "Where the gap without exact exchange is narrow or closed, as it is here, HSE06's electronic permittivity can be far off.", "Spin–orbit coupling closes the gap in r²SCAN, so these values, which leave it out, may be far off."]}, "run_times": {"this_property": ["HSE06 single point (16 atoms, 3×3×3 k-mesh): 26 s on 16 vCPUs (AMD EPYC).", "HSE06 DFPT permittivity and Born charges with their ground state (16 atoms, 3×3×3 k-mesh, 6×6×6 k-mesh for the field's response in a reduced basis, 2×2×2 k-mesh for the exact exchange in that response): 12 min on 32 vCPUs (AMD EPYC).", "Together these used 6.7 vCPU-hours."]}}